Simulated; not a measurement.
{"formula": "Pt3In2", "space_group": "P6_3/mmc", "property": "phonon spectrum", "method": {"name": "harmonic phonons by finite displacements in r²SCAN", "program": "The DFT code for the forces and phonopy 4.13 for the interpolation, with our own scripts for the force constants and sums", "known_error": "In our tests on crystals that r²SCAN makes metals without moments, the entropy at 298 K was typically 2% from the measured one and at worst 13% too low (13 crystals), the highest optical frequency at Γ, without any longitudinal shift, typically 4% and at worst 14% (14), and the zone's boundary wasn't tested."}, "notes": ["The force constants are from frozen waves at 4 distinct wavevectors, on a superlattice that is at least 11 Å across.", "The electrons are smeared by 0.15 eV, which weakens any anomaly that comes from the Fermi surface.", "The sums over the modes are given whether or not the crystal survives to each temperature, and leave out anharmonicity, thermal expansion and the electrons' part.", "The k-points can move a metal's low modes far: in our tests a denser mesh raised one by half in one metal, and made a large imaginary one real in another.", "An instability that the Fermi surface causes between the calculated wavevectors could be missed, as could a weak one to a uniform strain.", "The Debye temperature is that of a Debye spectrum with the same mean frequency, and can lie far from the usual one, which rests on the sound waves.", "The dispersion's lines are in the reciprocal axes of the conventional cell, and run from Γ up to the wave that doubles the primitive cell. A point with * is interpolated, which is least sure for the lowest branches, and can make a real mode imaginary.", "The values leave out spin–orbit coupling."], "values": {"has_imaginary_modes": false, "highest_frequency_cm-1": 218, "optical_frequencies_at_gamma_cm-1": [35, 35, 43, 43, 53, 53, 59, 59, 65, 69, 69, 77, 77, 83, 85, 85, 88, 88, 88, 90, 90, 90, 90, 98, 98, 102, 102, 103, 112, 113, 113, 114, 114, 114, 121, 121, 128, 140, 144, 144, 144, 147, 147, 172, 172, 173, 173, 178, 180, 180, 181, 181, 184, 212, 215, 217, 218], "frequencies_at_zone_boundary_cm-1": {"A": [21, 21, 21, 21, 43, 43, 50, 50, 50, 50, 59, 59, 69, 69, 81, 81, 81, 81, 85, 85, 87, 87, 87, 87, 96, 96, 96, 96, 106, 106, 106, 106, 107, 107, 119, 119, 119, 119, 124, 124, 142, 142, 146, 146, 146, 146, 173, 173, 173, 173, 180, 180, 180, 180, 181, 181, 216, 216, 216, 216], "M": [48, 49, 53, 58, 61, 62, 65, 71, 74, 76, 76, 76, 76, 77, 82, 83, 84, 86, 86, 88, 89, 91, 94, 98, 98, 107, 109, 109, 111, 114, 117, 120, 121, 122, 124, 124, 127, 135, 136, 136, 139, 143, 146, 146, 149, 152, 152, 156, 158, 158, 160, 162, 165, 166, 166, 171, 209, 210, 210, 211], "L": [48, 48, 55, 55, 61, 61, 69, 69, 75, 75, 76, 76, 76, 76, 83, 83, 84, 84, 86, 86, 91, 91, 95, 95, 103, 103, 109, 109, 113, 113, 117, 117, 123, 123, 126, 126, 127, 127, 137, 137, 142, 142, 146, 146, 149, 149, 154, 154, 159, 159, 160, 160, 165, 165, 168, 168, 210, 210, 211, 211]}, "dispersion_cm-1": {"(ζ, 0, 0)": {"ζ = 0": [0, 0, 0, 35, 35, 43, 43, 53, 53, 59, 59, 65, 69, 69, 77, 77, 83, 85, 85, 88, 88, 88, 90, 90, 90, 90, 98, 98, 102, 102, 103, 112, 113, 113, 114, 114, 114, 121, 121, 128, 140, 144, 144, 144, 147, 147, 172, 172, 173, 173, 178, 180, 180, 181, 181, 184, 212, 215, 217, 218], "ζ = 1/4*": [30, 32, 48, 49, 57, 59, 60, 66, 67, 67, 74, 74, 75, 78, 78, 79, 81, 82, 84, 87, 88, 89, 90, 91, 91, 95, 97, 101, 101, 106, 112, 113, 114, 116, 116, 123, 124, 125, 127, 134, 140, 141, 144, 144, 147, 148, 166, 166, 167, 168, 172, 172, 173, 174, 174, 178, 210, 213, 213, 215], "ζ = 1/2": [48, 49, 53, 58, 61, 62, 65, 71, 74, 76, 76, 76, 76, 77, 82, 83, 84, 86, 86, 88, 89, 91, 94, 98, 98, 107, 109, 109, 111, 114, 117, 120, 121, 122, 124, 124, 127, 135, 136, 136, 139, 143, 146, 146, 149, 152, 152, 156, 158, 158, 160, 162, 165, 166, 166, 171, 209, 210, 210, 211]}, "(ζ, ζ, 0)": {"ζ = 0": [0, 0, 0, 35, 35, 43, 43, 53, 53, 59, 59, 65, 69, 69, 77, 77, 83, 85, 85, 88, 88, 88, 90, 90, 90, 90, 98, 98, 102, 102, 103, 112, 113, 113, 114, 114, 114, 121, 121, 128, 140, 144, 144, 144, 147, 147, 172, 172, 173, 173, 178, 180, 180, 181, 181, 184, 212, 215, 217, 218], "ζ = 1/3*": [61, 64, 64, 64, 65, 65, 68, 68, 69, 73, 73, 75, 75, 80, 80, 81, 84, 86, 86, 90, 92, 92, 98, 98, 104, 104, 105, 105, 116, 116, 120, 120, 121, 121, 121, 129, 131, 131, 134, 144, 144, 148, 148, 149, 150, 150, 155, 157, 157, 157, 157, 157, 159, 159, 161, 166, 208, 210, 210, 210], "ζ = 1/2": [48, 49, 53, 58, 61, 62, 65, 71, 74, 76, 76, 76, 76, 77, 82, 83, 84, 86, 86, 88, 89, 91, 94, 98, 98, 107, 109, 109, 111, 114, 117, 120, 121, 122, 124, 124, 127, 135, 136, 136, 139, 143, 146, 146, 149, 152, 152, 156, 158, 158, 160, 162, 165, 166, 166, 171, 209, 210, 210, 211]}, "(0, 0, ζ)": {"ζ = 0": [0, 0, 0, 35, 35, 43, 43, 53, 53, 59, 59, 65, 69, 69, 77, 77, 83, 85, 85, 88, 88, 88, 90, 90, 90, 90, 98, 98, 102, 102, 103, 112, 113, 113, 114, 114, 114, 121, 121, 128, 140, 144, 144, 144, 147, 147, 172, 172, 173, 173, 178, 180, 180, 181, 181, 184, 212, 215, 217, 218], "ζ = 1/4*": [11, 11, 23, 30, 30, 46, 46, 53, 53, 59, 59, 59, 69, 69, 78, 78, 83, 84, 84, 87, 87, 87, 88, 88, 93, 93, 98, 98, 103, 103, 104, 110, 110, 110, 117, 117, 119, 120, 120, 127, 141, 143, 145, 145, 147, 147, 172, 172, 173, 173, 179, 180, 180, 181, 181, 183, 213, 215, 216, 218], "ζ = 1/2": [21, 21, 21, 21, 43, 43, 50, 50, 50, 50, 59, 59, 69, 69, 81, 81, 81, 81, 85, 85, 87, 87, 87, 87, 96, 96, 96, 96, 106, 106, 106, 106, 107, 107, 119, 119, 119, 119, 124, 124, 142, 142, 146, 146, 146, 146, 173, 173, 173, 173, 180, 180, 180, 180, 181, 181, 216, 216, 216, 216]}}, "density_of_states": {"bin_width_cm-1": 20, "percent_of_modes": [0, 1, 7, 16, 19, 13, 11, 13, 13, 0, 7]}, "mean_frequency_cm-1": 116, "mean_frequency_by_element_cm-1": {"Pt": 107, "In": 130}, "debye_temperature_of_the_mean_frequency_K": 223, "widest_gap_cm-1": 25, "branch_groups": [{"branches": 56, "range_cm-1": [0, 183], "kinetic_energy_percent": {"Pt": 62, "In": 38}}, {"branches": 4, "range_cm-1": [208, 218], "kinetic_energy_percent": {"In": 74, "Pt": 26}}], "zero_point_energy_meV_per_atom": 21.6, "vibrational_free_energy_meV_per_atom": {"50 K": 21, "100 K": 15, "200 K": -12, "298 K": -50, "600 K": -210, "1000 K": -483}, "vibrational_entropy_J_per_K_mol_atoms": {"50 K": 6.2, "100 K": 17.1, "200 K": 32.3, "298 K": 41.8, "600 K": 58.9, "1000 K": 71.6}, "isochoric_heat_capacity_J_per_K_mol_atoms": {"50 K": 11.5, "100 K": 19.6, "200 K": 23.4, "298 K": 24.2, "600 K": 24.8, "1000 K": 24.9}, "isochoric_specific_heat_at_298_K_J_per_g_K": 0.149, "mean_on_site_force_constant_N_per_m": {"Pt": 150, "In": 130}, "rms_displacement_along_one_axis_at_298_K_Å": {"Pt": 0.075, "In": 0.081}, "rms_displacement_along_one_axis_at_0_K_Å": {"Pt": 0.031, "In": 0.036}, "rms_displacement_by_axis_at_298_K_Å": {"Pt": {"c": 0.078, "perpendicular to c": 0.074}, "In": {"c": 0.08, "perpendicular to c": 0.082}}}, "measured": ["Measured: Debye temperature 254 K (hexagonal Pt3Tl2 type, ceramic, calorimetric, low-temperature heat capacity)."], "structure": {"cell": {"a": 5.612, "c": 13.825}, "sites": [["Pt", "12k", 0.1657, 0.3314, 0.0905], ["In", "2b", 0, 0, 0.25], ["In", "2c", "1/3", "2/3", 0.25], ["In", "4f", "1/3", "2/3", 0.5823]], "relaxed_in": "r²SCAN", "starting_structure": "a calculated one from the Materials Project"}, "ground_state": {"method": "r²SCAN", "program": "dft", "energy_above_hull_meV_per_atom": 0, "magnetic_order": "none"}, "notes_on_the_results": {"notes": ["The zone's boundary is listed only where a wave doubles the cell. The softest mode there has 74% of its kinetic energy on Pt and 26% on In, and moves the atoms mostly perpendicular to c."]}, "run_times": {"this_property": ["r²SCAN single point, 33 runs: from 23 s (20 atoms, 400 k-points) to 10 min (40 atoms, 200 k-points) on 16 vCPUs, summing to 2.6 h.", "phonopy, phonon spectrum and thermal properties from given force constants (20 atoms): 2 s on 4 vCPUs (AMD EPYC).", "phonopy, phonon density of states from given force constants (20 atoms): 1 s on 4 vCPUs (AMD EPYC).", "phonopy, phonon dispersion from given force constants (20 atoms): 1 s on 4 vCPUs (AMD EPYC).", "Together these used 41 vCPU-hours."]}}